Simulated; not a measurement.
{"formula": "Co2SnTa4Se12", "space_group": "C2/m", "property": "relaxed structure and formation energy", "method": {"name": "r²SCAN+rVV10", "program": "dft", "known_error": "On layered crystals in our tests, it missed measured formation enthalpies by 0.08 eV per atom and volumes by 1.9% on average. Its competing phases and elements may have used any of our builds. Put on one zero, their energies agreed within 0.13 meV per atom in nine of ten, but about one magnetic run in fifty ended in another state."}, "notes": ["The values with spin–orbit coupling rest on a further run, with no atom moved. All the others leave it out.", "The hull is built from a list of measured and predicted phases of these elements, in the same method. Most of those were relaxed by a learned potential and then loosely by DFT, which in a few left the potential's cell as it was.", "In our tests the cohesive energies of 22 transition metals missed by 0.4 eV per atom on average, and a compound carries its elements' errors in proportion.", "A label such as Ta1 counts that element's sites, in the structure's order.", "Our list of phases has no other structure of this formula, so none was compared."], "caution": "Some of these results are doubtful; see the notes after them.", "values": {"formation_energy_eV_per_atom": -0.718, "energy_above_hull_meV_per_atom": 25, "cohesive_energy_eV_per_atom": 4.89, "band_gap_eV": 0.0, "states_at_fermi_level_per_eV_per_atom": 0.1, "unenhanced_sommerfeld_coefficient_mJ_per_K2_per_mol_of_atoms": 0.23, "density_g_per_cm3": 7.46, "volume_Å3_per_atom": 22.35, "magnetic_order": "none", "formation_energy_with_spin_orbit_eV_per_atom": -0.716, "band_gap_with_spin_orbit_eV": 0.0, "states_at_fermi_level_with_spin_orbit_per_eV_per_atom": 0.09, "dimensions_of_bonding": 2, "is_polar": false, "nearest_neighbours_Å": {"Co–Se": 2.36, "Ta–Se": 2.5, "Sn–Se": 2.8}, "neighbours": {"Co": "5 Se (1 at 2.36, 2 at 2.37 and 2 at 2.40 Å) and 4 Ta (2 at 2.87 and 2 at 2.97 Å) [distorted CoSe₅ square pyramid]", "Sn": "4 Se (2 at 2.80 and 2 at 2.84 Å) and 2 Sn at 3.38 Å [SnSe₄ square, angles 73 to 107°]", "Ta1 and Ta2": "6 Se at 2.50 to 2.71 Å, 2 Co at 2.87 to 2.97 Å and 2 Ta at 3.38 Å", "Se1 and Se4": "2 Ta at 2.60 to 2.61 Å and 1 Sn at 2.80 to 2.84 Å", "Se2": "3 Ta (2 at 2.60 and 1 at 2.71 Å)", "Se3": "2 Co at 2.37 Å and 1 Ta at 2.50 Å", "Se5": "1 Co at 2.36 Å and 2 Ta at 2.53 Å", "Se6": "2 Co at 2.40 Å and 2 Ta at 2.52 and 2.64 Å"}, "shortest_distances_of_other_pairs_Å": {"Co–Co": 3.38, "Sn–Ta": 3.71}, "lowest_mixture_of_other_formulas": [{"formula": "CoTa2Se5", "space_group": "Cmcm", "share_of_atoms": 0.421, "formation_energy_eV_per_atom": -0.792, "structure_is_by_analogy": true}, {"formula": "CoTaSe4", "space_group": "Pmn2_1", "share_of_atoms": 0.316, "formation_energy_eV_per_atom": -0.67, "structure_is_by_analogy": true}, {"formula": "TaSe2", "space_group": "P6_3/mmc", "share_of_atoms": 0.158, "formation_energy_eV_per_atom": -0.938, "structure_is_from": "the Materials Project"}, {"formula": "SnSe", "space_group": "Pnma", "share_of_atoms": 0.105, "formation_energy_eV_per_atom": -0.478, "structure_is_from": "the Materials Project"}], "energy_above_that_mixture_meV_per_atom": 25}, "structure": {"cell": {"a": 13.168, "b": 3.383, "c": 19.933, "beta": 106.99}, "sites": [["Co", "4i", 0.2386, 0, 0.292], ["Sn", "2a", 0, 0, 0], ["Ta", "4i", 0.2525, 0, 0.5903], ["Ta", "4i", 0.3596, 0, 0.8328], ["Se", "4i", 0.0163, 0, 0.8632], ["Se", "4i", 0.1325, 0, 0.4545], ["Se", "4i", 0.1738, 0, 0.7529], ["Se", "4i", 0.2106, 0, 0.0917], ["Se", "4i", 0.3827, 0, 0.3959], ["Se", "4i", 0.391, 0, 0.7081]], "relaxed_in": "r²SCAN+rVV10", "before_relaxation": {"source": "a calculated one from the Open Quantum Materials Database", "space_group": "C2/m", "cell": {"a": 13.908, "b": 3.404, "c": 19.996, "beta": 106.07}, "sites": [["Co", "4i", 0.233, 0, 0.2916], ["Sn", "2a", 0, 0, 0], ["Ta", "4i", 0.2544, 0, 0.5903], ["Ta", "4i", 0.3645, 0, 0.8326], ["Se", "4i", 0.0132, 0, 0.86], ["Se", "4i", 0.1365, 0, 0.4568], ["Se", "4i", 0.1865, 0, 0.7567], ["Se", "4i", 0.2012, 0, 0.0904], ["Se", "4i", 0.3736, 0, 0.3918], ["Se", "4i", 0.3897, 0, 0.7061]]}}, "notes_on_the_results": {"notes": ["DFT reaches this structure both by itself and after a learned potential has taken the relaxation's first steps. No distortion of lower symmetry was looked for, except any that an order of spins or orbitals brings, so the crystal may be unstable against one.", "The states at the Fermi level are averaged over about 0.1 eV. Its bands overlap so little that this average may be what gives it most of them, so they and the Sommerfeld coefficient are only rough.", "Through its 5 Se, Co shares edges with 2 Co and 4 Ta. Through its 4 Se, Sn shares edges with 4 Ta. Through its 6 Se, Ta1 shares edges with 2 Co and 4 Ta, and a corner with 1 Ta (Ta–Se–Ta 128°). Through its 6 Se, Ta2 shares edges with 2 Co, 2 Sn and 2 Ta, and a corner with 1 Ta (Ta–Se–Ta 128°).", "The strongest bonds, judged by their lengths, form layers, and the shortest contact between those is Se–Se at 3.43 Å.", "The formation energy is relative to ferromagnetic fcc Co (lower in r²SCAN+rVV10 than its usual form), grey Sn, bcc Ta and trigonal Se.", "No lower state came from starting with parallel or opposed spins.", "It has no gap, as the valence and conduction bands overlap, by at least 0.09 eV.", "With spin–orbit coupling it has no gap, as the valence and conduction bands overlap by at least 0.06 eV. Without it there is none, as they overlap by at least 0.09 eV. The two overlaps come from different k-points, so a change in them needn't all be the coupling's.", "Its bands, in r²SCAN+rVV10, touch or overlap only slightly, and that functional can close a real gap."]}, "run_times": {"relaxation_and_ground_state": ["The learned potential PET-OMat, first guess at the structure, which DFT may not use (19 atoms): 16 s on 4 vCPUs (AMD EPYC).", "r²SCAN+rVV10 single point, 15 runs: from 7 s (19 atoms, 108 k-points, light settings) to 88 s (38 atoms, 54 k-points, spin-polarised, light settings) on 16 vCPUs, summing to 7.4 min.", "r²SCAN+rVV10 relaxation, 5 runs (19 atoms): from 10 s (40 k-points, 6 steps) to 37 s (108 k-points, 8 steps) on 16 vCPUs, summing to 1.8 min.", "r²SCAN+rVV10 single point with band energies, 3 runs (19 atoms, 144 k-points): from 12 s (bands at 30 k-points) to 51 s (bands at 177 k-points) on 16 vCPUs, summing to 84 s.", "r²SCAN+rVV10 single point with density of states (19 atoms, 48 k-points, 384-point k-mesh for the density of states): 48 s on 16 vCPUs (Intel Xeon).", "r²SCAN+rVV10+SOC single point with density of states (19 atoms, 48 k-points, 384-point k-mesh for the density of states): 8.7 min on 16 vCPUs (AMD EPYC).", "r²SCAN+rVV10+SOC single point with band energies (19 atoms, 48 k-points, bands at 13 k-points): 46 s on 16 vCPUs (Intel Xeon).", "Together these used 5.6 vCPU-hours."]}}